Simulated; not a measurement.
{"formula": "NbCl4F", "space_group": "P-1", "property": "Bader charges", "method": {"name": "r²SCAN+rVV10, with Bader's analysis of the density", "program": "our DFT code", "known_error": "In our tests on over 100 crystals, our DFT code's and VASP's mean charges of an element differed by 0.01 e in the median, and by about 0.3 e at most, in perchlorates, where our DFT code's match a calculation with all the electrons."}, "notes": ["A Bader charge is not an oxidation state: in a salt it's usually smaller, and in an alloy it also counts how the atoms share the space.", "Our own script averages the atoms' charges, and gives any maximum of the density on a bond between two like atoms of a non-metal or metalloid to those atoms.", "The remaining notes are on the crystal's structure and ground state.", "In a crystal of molecules, the gap in r²SCAN+rVV10 was typically 35 to 45% narrower than by G₀W₀ in our tests."], "values": {"mean_charges_e": {"Nb": 2.58, "Cl": -0.46, "F": -0.73}, "mean_basin_volumes_Å3": {"Nb": 10.3, "Cl": 31.1, "F": 13.3}}, "structure": {"cell": {"a": 8.148, "b": 8.935, "c": 9.76, "alpha": 76.66, "beta": 67.78, "gamma": 69.58}, "sites": [["Nb", "2i", 0.0242, 0.2914, 0.2749], ["Nb", "2i", 0.2441, 0.23, 0.8247], ["Cl", "2i", 0.0367, 0.807, 0.1392], ["Cl", "2i", 0.1105, 0.645, 0.4885], ["Cl", "2i", 0.1747, 0.0297, 0.3236], ["Cl", "2i", 0.2303, 0.7571, 0.7375], ["Cl", "2i", 0.2775, 0.383, 0.219], ["Cl", "2i", 0.3549, 0.2144, 0.576], ["Cl", "2i", 0.377, 0.9734, 0.9023], ["Cl", "2i", 0.4683, 0.3321, 0.826], ["F", "2i", 0.0997, 0.472, 0.7974], ["F", "2i", 0.1231, 0.2764, 0.0471]], "relaxed_in": "r²SCAN+rVV10", "starting_structure": "a measured one from the Crystallography Open Database"}, "ground_state": {"method": "r²SCAN+rVV10", "program": "our DFT code", "energy_above_hull_meV_per_atom": 0, "magnetic_order": "none"}, "notes_on_the_results": {"notes": ["The basins leave out 3% of the cell, where the density is under 0.001 electrons per bohr³.", "The remaining notes are on the crystal's structure and ground state.", "Its volume ends 5% smaller than in the measured structure from which it began. The calculation leaves out thermal and zero-point expansion."]}, "run_times": {"this_property": ["Our DFT code, r²SCAN+rVV10 single point with Bader charges (24 atoms, 80 k-points): 41 s on 16 vCPUs (Intel Xeon)."]}}